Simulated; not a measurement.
{"formula": "KSmIn2Br6", "space_group": "R3", "property": "band gap", "method": {"name": "HSE06, without phonons or spin–orbit coupling", "program": "our DFT code"}, "notes": ["HSE06's band edges were sought on its k-mesh, at points where the ground state's bands lie at or near their edges, and where its own levels pointed to a narrower gap. So a place that symmetry doesn't fix is usually taken from those bands, and is only rough.", "Real 4f levels can lie within the gap, and absorb light below it.", "The gap with spin–orbit coupling isn't calculated, since our PAW files with 4f electrons in the core are only scalar-relativistic.", "Spin–orbit coupling, which is left out, may narrow this gap.", "Coordinates of k are in the reciprocal axes of the conventional cell.", "The remaining notes are on the crystal's structure and ground state.", "Sm is calculated as trivalent, with its 4f electrons held in the core, so their moment and levels are left out. Its PAW file is pslibrary's, regenerated with an added f projector that was set by agreement with VASP.", "Sm's empty 4f level may really lie below the conduction band, and narrow the gap."], "caution": "The crystal's structure or ground state is in some doubt; see the notes after the results.", "values": {"band_gap_eV": 4.02, "gap_type": "indirect", "valence_top_at": "Γ", "conduction_bottom_at": "near k = (0.51, −0.33, 0.89)", "least_direct_gap_eV": 4.14, "least_direct_gap_at": "near k = (0.34, −0.16, 1.34)", "band_gap_with_spin_orbit_eV": null}, "structure": {"cell": {"a": 8.206, "c": 18.774}, "sites": [["K", "3a", 0, 0, 0], ["Sm", "3a", 0, 0, 0.4836], ["In", "3a", 0, 0, 0.2606], ["In", "3a", 0, 0, 0.7761], ["Br", "9b", 0.0081, 0.4054, 0.2258], ["Br", "9b", 0.0691, 0.6742, 0.0517]], "relaxed_in": "r²SCAN+rVV10", "starting_structure": "a calculated one from the Alexandria database"}, "ground_state": {"method": "r²SCAN+rVV10", "program": "our DFT code", "energy_above_hull_meV_per_atom": 69, "band_gap_eV": 3.51, "magnetic_order_without_4f_moments": "none"}, "notes_on_the_results": {"notes": ["The remaining notes are on the crystal's structure and ground state.", "The crystal's relaxation moved far from the starting structure."], "on_the_method": {"known_error": "In our tests on ten ionic halides to which it gave 4 to 6 eV, HSE06 was 1.1 to 2.6 eV narrower than the measured band gap."}}, "run_times": {"this_property": ["Our DFT code, HSE06 single point with band energies (10 atoms, 16 k-points, bands at 6 k-points): 2.2 min on 16 vCPUs (Intel Xeon)."]}}